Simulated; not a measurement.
{"formula": "NaRu(CO3)2", "space_group": "R-3", "property": "relaxed structure and formation energy", "method": {"name": "r²SCAN", "program": "dft", "known_error": "On oxides and halides in our tests, it missed measured formation enthalpies by 0.07 eV per atom and volumes by 1% on average. Its competing phases and elements may have used any of our builds. Put on one zero, their energies agreed within 0.13 meV per atom in nine of ten, but about one magnetic run in fifty ended in another state."}, "notes": ["A learned potential took the relaxation's first steps, and DFT finished it. No distortion of lower symmetry was looked for, except any that an order of spins or orbitals brings, so the crystal may be unstable against one.", "The hull is built from a list of measured and predicted phases of these elements, in the same method. Most of those were relaxed by a learned potential and then loosely by DFT, which in a few left the potential's cell as it was.", "In our tests the cohesive energies of 22 transition metals missed by 0.4 eV per atom on average, and a compound carries its elements' errors in proportion.", "The formation energy is relative to bcc Na, hcp Ru, graphite and O₂ molecules.", "Our list of phases has no other structure of this formula, so none was compared.", "Its gap is called direct or indirect in the zone of the magnetic cell, which is twice as large as the crystal's primitive cell and folds its bands.", "The calculation leaves out spin–orbit coupling, which is strong on Ru, and can change or remove the moments, and with them the order and any gap.", "r²SCAN can choose the wrong magnetic order, or give one to a crystal that really has none."], "caution": "Some of these results are doubtful; see the notes after them.", "values": {"formation_energy_eV_per_atom": -1.451, "energy_above_hull_meV_per_atom": 1, "cohesive_energy_eV_per_atom": 5.42, "band_gap_eV": 0.78, "gap_is_direct": false, "least_direct_gap_eV": 0.82, "density_g_per_cm3": 3.9, "volume_Å3_per_atom": 10.4, "magnetic_order": "antiferromagnetic", "kind_of_order_is_decided_in_this_method": true, "net_moment_μB_per_formula_unit": 0.0, "dimensions_of_bonding": 3, "is_polar": false, "nearest_neighbours_Å": {"C–O": 1.29, "Ru–O": 2.06, "Na–O": 2.35}, "neighbours": {"Na": "6 O at 2.35 Å [NaO₆ octahedron, angles 83 to 97°]", "Ru": "6 O at 2.06 Å [RuO₆ octahedron]", "C": "3 O at 1.29 Å", "O": "1 C at 1.29 Å, 1 Ru at 2.06 Å (C–O–Ru 124°) and 1 Na at 2.35 Å"}, "shortest_distances_of_other_pairs_Å": {"Na–Ru": 3.82}, "lowest_mixture_of_other_formulas": [{"formula": "Na2C2O5", "space_group": "P-1", "share_of_atoms": 0.45, "formation_energy_eV_per_atom": -1.72, "structure_is_from": "our own calculations"}, {"formula": "CO2", "space_group": "Pa-3", "share_of_atoms": 0.3, "formation_energy_eV_per_atom": -1.365, "structure_is_from": "the Materials Project"}, {"formula": "RuO2", "space_group": "P4_2/mnm", "share_of_atoms": 0.225, "formation_energy_eV_per_atom": -1.193, "structure_is_from": "the Materials Project"}, {"formula": "Ru", "share_of_atoms": 0.025}], "energy_above_that_mixture_meV_per_atom": 1}, "structure": {"cell": {"a": 4.751, "c": 15.96}, "sites": [["Na", "3a", 0, 0, 0], ["Ru", "3b", 0, 0, 0.5], ["C", "6c", 0, 0, 0.2379], ["O", "18f", 0.0157, 0.2781, 0.2391]], "relaxed_in": "r²SCAN", "before_relaxation": {"source": "a calculated one from the Alexandria database", "space_group": "R-3", "cell": {"a": 4.828, "c": 16.193}, "sites": [["Na", "3a", 0, 0, 0], ["Ru", "3b", 0, 0, 0.5], ["C", "6c", 0, 0, 0.2367], ["O", "18f", 0.0206, 0.2788, 0.2381]]}}, "notes_on_the_results": {"notes": ["Through its 6 O, Na shares corners with 6 Ru and 6 C. Through its 6 O, Ru shares corners with 6 Na and 6 C. Through its 3 O, C shares corners with 3 Na and 3 Ru.", "Without a U, the gap in r²SCAN of a compound with moments on an open d shell can be several times too narrow."]}, "run_times": {"relaxation_and_ground_state": ["The learned potential PET-MAD, first guess at the structure, which DFT may not use (10 atoms): 19 s on 4 vCPUs (AMD EPYC).", "r²SCAN single point, 4 runs (10 atoms): from 5 s (196 k-points, light settings) to 11 s (100 k-points, spin-polarised) on 4 vCPUs (Intel Xeon), summing to 34 s.", "r²SCAN single point, 6 runs (spin-polarised): from 5 s (10 atoms, 432 k-points) to 10 s (20 atoms, 216 k-points) on 16 vCPUs, summing to 41 s.", "r²SCAN relaxation, 2 runs (spin-polarised): 12 s (10 atoms, 196 k-points, 7 steps) and 47 s (20 atoms, 216 k-points, 4 steps) on 16 vCPUs (Intel Xeon).", "r²SCAN single point with band energies, 2 runs (20 atoms, 216 k-points, spin-polarised): 29 s (bands at 21 k-points) and 2.2 min (bands at 294 k-points) on 16 vCPUs (Intel Xeon).", "Together these used 74 vCPU-minutes."]}}